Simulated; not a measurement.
{"formula": "Ca5Sn2Bi6", "space_group": "Pbam", "property": "Mössbauer parameters", "of": {"nucleus": "119Sn"}, "method": {"name": "r²SCAN+rVV10", "program": "dft", "known_error": "In our tests its isomer shifts missed 27 measured ones by 0.12 mm/s on average, and its splittings were typically a quarter off, and too large for tin(II)."}, "notes": ["The parameters are for atoms at rest. Velocities are for the γ ray of 23.87 keV. The splitting has the sign of eQVzz, for the excited level's tabulated quadrupole moment Q of −132 mb (Stone, IAEA, INDC(NDS)-0833, 2021).", "The isomer shift is against CaSnO₃ or SnO₂, from the density at the nucleus by a straight line that is fitted to the measured shifts of 27 sites. How well it ranks similar crystals hasn't been tested.", "Spin–orbit coupling is left out, which can move the gradients at and beside Sn and Bi. In our tests it moved some heavy elements' by next to nothing, and Bi's in Bi₂Se₃ by over half.", "The remaining notes are on the crystal's structure and ground state.", "The ground state's band edges weren't searched for again with spin–orbit coupling, so its gap with that may be too wide. The ground state's two gaps alone don't show whether spin–orbit coupling has inverted the bands."], "caution": "The crystal's structure or ground state is in some doubt; see the notes after the results.", "structure": {"cell": {"a": 12.974, "b": 14.179, "c": 4.55}, "sites": [["Ca", "2a", 0, 0, 0], ["Ca", "4g", 0.1412, 0.2443, 0], ["Ca", "4g", 0.1466, 0.551, 0], ["Sn", "4h", 0.2061, 0.8808, 0.5], ["Bi", "4g", 0.1072, 0.7825, 0], ["Bi", "4h", 0.0649, 0.3939, 0.5], ["Bi", "4h", 0.1637, 0.0831, 0.5]], "relaxed_in": "r²SCAN+rVV10", "starting_structure": "a guess, made by putting other elements into another crystal's structure, and relaxing or resizing it with learned potentials"}, "values": {"sites": {"Sn": {"isomer_shift_mm_per_s": 2.09, "quadrupole_splitting_mm_per_s": 0.14, "Vzz_1e21_V_per_m2": -1.64, "asymmetry": 0.43, "Vzz_axis": "along c"}}}, "ground_state": {"method": "r²SCAN+rVV10", "program": "dft", "energy_above_hull_meV_per_atom": 9, "magnetic_order": "none"}, "notes_on_the_results": {"notes": ["By Löwdin's projections, Sn's valence shell holds 1.44 s and 2.57 p electrons, of which the p orbital along the axis of Vzz holds 0.89 electrons, and the two across it 0.84 each on average. These counts move charge from anions to cations, so they compare only between sites with like neighbours, and to about 0.03 electron. In our tests an imbalance of under 0.2 electron followed the gradient poorly. In a few test crystals an s electron was worth about +3.6 mm/s of shift, and a p electron −0.4.", "The remaining notes are on the crystal's structure and ground state.", "The ground state's bands, in r²SCAN+rVV10, touch or overlap only slightly, and that functional can close a real gap."]}, "run_times": {"this_property": ["r²SCAN+rVV10 single point with electric field gradients, 2 runs (26 atoms): 33 s (84 k-points) and 63 s (126 k-points) on 16 vCPUs (Intel Xeon).", "r²SCAN+rVV10 single point (26 atoms, 108 k-points): 80 s on 16 vCPUs (Intel Xeon).", "Together these used 47 vCPU-minutes."]}}